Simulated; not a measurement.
{"fragment": "Al(Me-amd)(CH3)2", "formula": "AlC6H15N2", "abbreviations": {"Me-amd": "N,N'-dimethylacetamidinate, C4H9N2"}, "face": "Cu(111)", "about": "Part of a network of reactions for the thermal atomic layer deposition of Cu on itself. The slab was cut from the crystal at rev-vdW-DF2's lattice (a = 3.608 Å), and is 6.2 Å thick, with its lowest 50% of atoms held. In rev-vdW-DF2's tests of this slab with Cl, CO and an adatom, a finer k-mesh than the energies' moved an energy of adsorption by up to 0.02 eV (1.4%), a wider cell (where the site was the same) by 0.03 eV (2.2%), and more held layers by 0.04 eV (3.0%), where the percentages are of those energies' mean size.", "method": "Plane-wave PAW DFT. rev-vdW-DF2 made the structures and vibrations, from starts that learned potentials proposed, and r²SCAN+rVV10, optB88-vdW and RPBE are single points on those structures. optB88-vdW is close kin to rev-vdW-DF2, so their agreement shows little, and RPBE has no dispersion, so it binds large fragments too weakly. A star marks what is adsorbed. Each fragment is alone in its cell on a clean face, where a film that grows is crowded and rough. Energies are electronic, with no zero-point energy unless they say so. The slab is Cu64, with its lowest 32 atoms held, in a cell of 0.90 nm² by 25 Å, with a dipole correction. Its k-mesh is 2×2 shifted for structures and 4×4 shifted for energies, which are extrapolated from a Gaussian smearing of 0.2 eV. Each energy had a search for lower electronic states. rev-vdW-DF2's also tested for a magnet, and the other methods have spin only where it found one. Free molecules and solids were relaxed in rev-vdW-DF2 too, in cells and meshes of their own, and each method has one cutoff for them and the slab. Atoms count as bonded within 1.22 times the sum of their covalent radii plus 0.1 Å, and hollows of different stacking aren't told apart. Wavenumbers are with the slab held still, so by the reduced mass the stretch of a bond to one of its atoms is too low, by up to about half where that atom is much the lighter.", "search": "The learned potential PET-MAD relaxed 112 starts, which were made by docking it at random sites. It then tried 96 changes to the lowest. Another learned potential relaxed 144 more starts. DFT relaxed 4 of the proposed structures.", "known_errors": ["Against 9 binding energies of H, O and small molecules on Ru, Rh and Ir, derived from measurements, the mean absolute error was 0.33 eV (29% of the mean size) in rev-vdW-DF2, 0.49 (43%) in r²SCAN+rVV10, 0.33 (29%) in optB88-vdW and 0.29 (25%) in RPBE. In rev-vdW-DF2, all of them were too strong. RPBE's error is mostly that of NH₃ and two alkanes, which it binds too weakly or not at all. In rev-vdW-DF2, 7 differences between them of over 0.2 eV (0.61 on average) were 25% off, and 100% had the right sign. So rev-vdW-DF2 missed our pass mark (0.2 eV and 25%, with differences under 50% off and 85% right in sign). Trends between faces are barely tested. No measured case had a halogen, a precursor or a large ligand, or was on Mo or a compound.", "In all 26 whole reactions that were checked against tabulated enthalpies (of metal halides, carbonyls and RuO₄), all four methods put the way from the gaseous precursor to the film too far uphill, by a mean 1.6 to 1.9 eV a molecule (47% to 57% of the mean size). Their spread doesn't show this error, and how it's shared among the steps is unknown.", "A random 75 early fragments were searched again, about three times as hard and from another seed. In rev-vdW-DF2 that found a state over 0.1 eV lower (3% of a mean formation energy) in 6 of them, by at most 0.8 eV. The larger ones among them had had about 50 to 65 starts on PET-MAD, where later ones have 112."], "first_starts_that_became_something_else_on_PET-MAD": {"Al(Me-amd)(CH3)* + CH3*": 21}, "adsorption_energy_eV": {"reaction": "Al(Me-amd)(CH3)2(g) → Al(Me-amd)(CH3)2*", "rev-vdW-DF2": -0.95, "r²SCAN+rVV10": -1.39, "optB88-vdW": -1.07, "RPBE": 1.02, "range": "2.41 eV, 218% of their mean size (0.44 eV without RPBE)", "signs": "differ, but only by RPBE's"}, "formation_energy_eV": {"reaction": "Al(solid) + 6 CH4(g) + 2 NH3(g) → Al(Me-amd)(CH3)2* + 7.5 H2(g)", "rev-vdW-DF2": 3.64, "r²SCAN+rVV10": 3.86, "optB88-vdW": 3.23, "RPBE": 6.65, "range": "3.42 eV, 79% of their mean size (0.63 eV without RPBE)", "signs": "agree"}, "desorption": {"about": "Whole, by detailed balance with an ideal gas, assuming that every collision sticks with no barrier, on 15 sites a nm². It may react sooner. The adsorbate's atoms vibrate harmonically on a rigid slab, with imaginary modes and those under 50 cm⁻¹ raised to that, which understates the entropy of what is loosely bound.", "°C": [200, 300, 400], "rev-vdW-DF2_zero_point_change_on_adsorbing_eV": 0.04, "free_energy_of_adsorption_at_10_Pa_eV": {"rev-vdW-DF2": [0.65, 0.97, 1.29], "r²SCAN+rVV10": [0.2, 0.53, 0.85], "optB88-vdW": [0.53, 0.85, 1.18]}, "log10_rate_constant_per_s": {"rev-vdW-DF2": [10.7, 12.3, 13.4], "r²SCAN+rVV10": [6.0, 8.4, 10.1], "optB88-vdW": [9.5, 11.3, 12.6], "range": [4.7, 3.9, 3.3]}, "unbound_at_this_structure_or_too_weakly_bound_for_a_rate_in": ["RPBE"]}, "in_rev-vdW-DF2": {"bonded": "Al to 3 Cu; N to 1 Cu (×2)", "bonds_to_the_slab_Å": {"Al1–Cu(s)": [2.61, 2.63, 2.81], "N14–Cu(s)": [2.17], "N20–Cu(s)": [2.02]}, "own_bonds_Å": {"Al1–C2": 1.99, "Al1–C6": 1.99, "Al1–N14": 2.01, "C10–N14": 1.48, "N14–C15": 1.39, "C15–C16": 1.51, "C15–N20": 1.31, "N20–C21": 1.47}, "bader_charge_e": 0.06, "bader_charges_e": {"Al1": 2.15, "C2": -0.68, "C6": -0.67, "C10": 0.3, "N14": -1.28, "C15": 0.99, "C16": 0.01, "N20": -1.12, "C21": 0.32}, "work_function_eV": {"clean": 5.02, "with_it": 3.82}, "d_band_centre_of_the_bonded_atoms_when_clean_eV": -2.44, "largest_move_of_a_slab_atom_Å": 0.18, "wavenumbers_cm-1": "39 52 69 81 92 108 123 133 152 161 174 176 185 192 199 218 261 285 304 334 402 419 512 538 545 556 595 611 641 650 706 797 939 999 1014 1074 1092 1099 1108 1132 1149 1157 1290 1350 1374 1379 1384 1391 1402 1403 1407 1417 1427 1436 1443 1457 1545 2884 2889 2890 2900 2946 2953 2963 2969 2972 2977 2989 3002 3004 3006 3079", "poses_and_their_eV_above_it_on_the_structures_mesh": [["Al to 3 Cu; N to 1 Cu (×2)", 0.0], ["no bond to the slab", 0.27], ["Al to 3 Cu; N to 1 Cu", 0.46]], "structure_Å": "Al1 0.00 0.00 2.25; C2 0.11 -1.77 3.16; H3 0.77 -2.52 2.70; H4 0.46 -1.60 4.20; H5 -0.90 -2.20 3.22; C6 -1.31 1.20 3.15; H7 -1.43 2.22 2.74; H8 -2.30 0.72 3.13; H9 -1.01 1.30 4.21; C10 1.71 2.26 2.93; H11 2.64 2.83 2.74; H12 1.50 2.24 4.01; H13 0.89 2.81 2.44; N14 1.79 0.91 2.33; C15 2.78 0.08 2.83; C16 3.41 0.45 4.15; H17 3.85 1.46 4.07; H18 4.21 -0.24 4.43; H19 2.66 0.48 4.96; N20 3.11 -1.00 2.17; C21 3.91 -2.03 2.85; H22 3.58 -2.19 3.89; H23 3.78 -2.98 2.31; H24 4.99 -1.79 2.84; Cu(s) 0.30 -1.26 -0.02; Cu(s) -0.95 0.95 -0.01; Cu(s) 1.61 0.98 0.17; Cu(s) 2.89 -1.25 0.18"}, "run_times": ["a search for a fragment's poses with the learned potential PET-MAD (88 atoms): 1,082 s on 16 vCPUs (Intel Xeon).", "relaxations with a learned potential, and not DFT (88 atoms): 35 s on one shared H100.", "rev-vdW-DF2 relaxation of a slab, 5 runs (64 to 88 atoms): 33 to 477 s each on 16 vCPUs (AMD EPYC, Intel Xeon).", "rev-vdW-DF2 single point on a slab, with a search for lower electronic states, 3 runs (64 to 88 atoms): 22 to 566 s each on 16 vCPUs (AMD EPYC, Intel Xeon).", "r²SCAN+rVV10 single point on a slab, with a search for lower electronic states, 2 runs (64 to 88 atoms): 210 to 241 s each on 16 vCPUs (AMD EPYC).", "optB88-vdW single point on a slab, with a search for lower electronic states, 2 runs (64 to 88 atoms): 73 to 95 s each on 16 vCPUs (AMD EPYC, Intel Xeon).", "RPBE single point on a slab, with a search for lower electronic states, 2 runs (64 to 88 atoms): 50 to 80 s each on 16 vCPUs (AMD EPYC).", "rev-vdW-DF2 force constants of an adsorbate by finite differences in the DFT code, 4 runs (88 atoms): 451 to 1,980 s each on 16 vCPUs (AMD EPYC, Intel Xeon)."]}